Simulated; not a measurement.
{"formula": "NiRu2Ir3", "space_group": "C2/m", "property": "electric field gradients and quadrupole couplings", "method": {"name": "r²SCAN", "program": "our DFT code", "known_error": "These runs use's own PAW data, which differ from the ground state's."}, "notes": ["The gradients are for atoms at rest. Vzz is the tensor's principal value of largest size. A coupling is the size of eQVzz/h, for the isotope's tabulated quadrupole moment Q (Stone, IAEA, INDC(NDS)-0833, 2021). A site's number counts its element's sites in the structure's order.", "Spin–orbit coupling is left out, which can move the gradients at and beside Ir. In our tests it moved some heavy elements' by next to nothing, and Bi's in Bi₂Se₃ by over half."], "caution": "Some of these results are doubtful; see the notes after them.", "structure": {"cell": {"a": 4.631, "b": 7.994, "c": 4.625, "beta": 109.58}, "sites": [["Ni", "2a", 0, 0, 0], ["Ru", "4g", 0, 0.3308, 0], ["Ir", "2d", 0, 0.5, 0.5], ["Ir", "4h", 0, 0.1658, 0.5]], "relaxed_in": "r²SCAN", "starting_structure": "a calculated one from the Alexandria database"}, "values": {"sites": {"Ni": {"Vzz_1e21_V_per_m2": 1.71, "asymmetry": 0.37, "isotope": "61Ni", "quadrupole_coupling_size_MHz": 6.72, "highest_NQR_line_MHz": 3.43}, "Ru": {"Vzz_1e21_V_per_m2": -3.2, "asymmetry": 0.32, "isotope": "101Ru", "quadrupole_coupling_size_MHz": 35.6, "highest_NQR_line_MHz": 10.5}, "Ir1": {"Vzz_1e21_V_per_m2": -6.98, "asymmetry": 0.81, "Vzz_axis": "at 45° to its shortest bond (to Ir)", "isotope": "191Ir", "quadrupole_coupling_size_MHz": 138, "highest_NQR_line_MHz": 76.1}, "Ir2": {"Vzz_1e21_V_per_m2": 5.36, "asymmetry": 0.24, "Vzz_axis": "at 90° to its shortest bond (to Ir)", "isotope": "191Ir", "quadrupole_coupling_size_MHz": 106, "highest_NQR_line_MHz": 53.4}}}, "ground_state": {"method": "r²SCAN", "program": "our DFT code", "energy_above_hull_meV_per_atom": 52, "magnetic_order": "none"}, "notes_on_the_results": {"notes": ["At Ir1, a coarser mesh of k-points changes the gradient by 7%.", "At Ir2, a coarser mesh of k-points changes the gradient by 9%.", "By Löwdin's projections in our DFT code, Ir1's d orbitals hold 7.87 electrons, and dxy + dx²−y² − (dxz + dyz)/2 − dz² is −0.02, with z along the axis of Vzz; Ir2's d orbitals hold 7.85 electrons, and dxy + dx²−y² − (dxz + dyz)/2 − dz² is −0.05, with z along the axis of Vzz. These counts move charge from anions to cations, so they compare only between sites with like neighbours, and to about 0.03 electron. A positive imbalance makes Vzz more positive, but uneven p orbitals, which aren't counted, often outweigh it.", "The gradient at Ir1 and Ir2 is less sure than the known error says.", "The gradient at Ni is less sure than the known error says. In our repeats of gradients over 0.3 × 10²¹ V/m² that passed our other checks, our DFT code's and VASP's sizes differed by over a quarter at 17 of 48 sites of Ni, against 4% of the sites of most other elements.", "At Ni and Ru, a coarser mesh of k-points may change the gradient by up to a quarter, or by 0.04 × 10²¹ V/m² where it is small.", "Where the asymmetry is near 1, Vzz's sign and axis say little."]}, "run_times": {"this_property": ["Our DFT code, r²SCAN single point with electric field gradients (6 atoms, 5,184 k-points): 84 s on 16 vCPUs (Intel Xeon).", "Our DFT code, r²SCAN single point with electric field gradients on a coarser k-mesh as a check (6 atoms, 2,304 k-points): 1.8 min on 4 vCPUs (Intel Xeon).", "Our DFT code, r²SCAN single point (6 atoms, 1,152 k-points): 68 s on 4 vCPUs (Intel Xeon).", "Together these used 34 vCPU-minutes."]}}